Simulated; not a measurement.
{"formula": "Rh6Zn5Al", "space_group": "Cmmm", "property": "orbital make-up of the electronic states", "method": {"name": "r²SCAN, with Löwdin's projections of the states", "program": "our DFT code", "known_error": "In our tests on 61 crystals, our DFT code and VASP agreed within 0.05 eV on a centre and 1 point on a share nine times in ten, but another choice of orbitals often changes a share by 10 to 60% of itself, and typically moves a centre by 0.1 eV, or by 0.3 for an early metal's d and 0.7 for a metal's p."}, "notes": ["Our DFT code projects the states on free atoms' orbitals, made orthogonal by Löwdin's method, and our own script averages over energy, so counts and shares are approximate.", "A shell's centre is the mean energy of the middle 80% of its filled states, over all its element's atoms, and its marks are the means around their 10% and 90% points. Its count includes its share of the bonds, so a formally empty shell has one too.", "In our tests against measurement (in arXiv:1505.05245 and arXiv:2007.11150), r²SCAN put the d states of Zn and Cd 1.6 to 3.2 eV too high.", "Energies are from the Fermi level, and states are counted down to −12 eV, or −17 for Zn 3d and Al 3p. A shell may have gaps between its marks, so its centre is a mean and needn't be a level. Weight in a distant band can pull a mark far out, and the centre too.", "Densities of states are of both spins, and are converged to about 5%, except beside narrow peaks and in dips. Those at the Fermi level are averaged over about 0.1 eV, so beside a steep edge they take in its tail.", "The rest of the states lies in shells that aren't named, such as most elements' outer s, or in no orbital, as between the atoms. Most metals' empty p shells aren't projected on, so their neighbours' counts and shares take in part of that weight."], "structure": {"cell": {"a": 4.215, "b": 12.647, "c": 5.972}, "sites": [["Rh", "4k", 0, 0, 0.2535], ["Rh", "8n", 0, 0.335, 0.2513], ["Zn", "2b", 0.5, 0, 0], ["Zn", "4i", 0, 0.1668, 0], ["Zn", "4j", 0, 0.1683, 0.5], ["Al", "2c", 0.5, 0, 0.5]], "relaxed_in": "r²SCAN", "starting_structure": "a calculated one from the Alexandria database"}, "values": {"filled_shells": {"Rh 4d": {"electrons_per_atom": 8.7, "centre_eV": -2.06, "lower_mark_eV": -4.8, "upper_mark_eV": -0.5}, "Zn 3d": {"electrons_per_atom": 10.0, "centre_eV": -6.75, "lower_mark_eV": -7.1, "upper_mark_eV": -5.8}, "Al 3p": {"electrons_per_atom": 2.3, "centre_eV": -3.75, "lower_mark_eV": -6.8, "upper_mark_eV": -0.9}}, "states_at_the_fermi_level_per_eV_per_atom": 0.38, "mean_states_per_eV_per_atom_in_ranges_from_the_fermi_level": {"−1.5 to 0 eV": 1.24, "−0.3 to 0 eV": 0.54, "0 to 0.3 eV": 0.34, "0 to 1.5 eV": 0.22}, "shares_at_the_fermi_level_percent": {"Rh 4d": 74, "Al 3p": 4, "Zn 3d": 2, "the rest": 19}, "states_at_the_fermi_level_per_eV_per_atom_of_its_element": {"Rh 4d": 0.57, "Zn 3d": 0.02, "Al 3p": 0.19}}, "ground_state": {"method": "r²SCAN", "program": "our DFT code", "energy_above_hull_meV_per_atom": 0, "magnetic_order": "none"}, "notes_on_the_results": {"notes": ["Within 1.5 eV of the Fermi level the density of states, per eV and atom and averaged over about 0.1 eV, is highest (1.75) at −0.65 eV. It stays above half of that from −2.08 to −0.28 eV, which reaches beyond those 1.5 eV. Within 1.5 eV of the Fermi level it is lowest (0.13) at +1.00 eV."]}, "run_times": {"this_property": ["Our DFT code, r²SCAN single point with density of states (12 atoms, 486 k-points, 3,179-point k-mesh for the density of states): 43 s on 16 vCPUs (AMD EPYC)."]}}